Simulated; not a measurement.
{"formula": "Mg4Te3Se", "space_group": "P-4m2", "property": "band gap", "method": {"name": "HSE06, without phonons or spin–orbit coupling, but for the values that name the coupling", "program": "dft", "known_error": "In our tests on 150 semiconductors to which it gave 1 to 4 eV, HSE06 missed the measured gap by 0.3 eV on average, and was up to about 1 eV too narrow in ionic ones."}, "notes": ["The change that spin–orbit coupling makes to the gap is from HSE06 made self-consistent with it.", "In our tests on 16 gaps under 4 eV, HSE06 with the coupling was 0.2 eV narrower than measured on average, and it can be 1 eV narrower in an ionic crystal."], "structure": {"cell": {"a": 4.474, "c": 12.545}, "sites": [["Mg", "2g", 0, 0.5, 0.1313], ["Mg", "2g", 0, 0.5, 0.6075], ["Te", "1a", 0, 0, 0], ["Te", "2f", 0.5, 0.5, 0.2622], ["Se", "1d", 0, 0, 0.5]], "relaxed_in": "r²SCAN+rVV10", "starting_structure": "a calculated one from the Materials Project"}, "values": {"band_gap_eV": 3.06, "gap_type": "direct", "valence_top_at": "Γ", "conduction_bottom_at": "Γ", "least_direct_gap_eV": 3.06, "band_gap_with_spin_orbit_eV": 2.78, "least_direct_gap_with_spin_orbit_eV": 2.78}, "ground_state": {"method": "r²SCAN+rVV10", "program": "dft", "energy_above_hull_meV_per_atom": 19, "band_gap_eV": 2.76, "band_gap_with_spin_orbit_eV": 2.51, "magnetic_order": "none"}, "run_times": {"this_property": ["HSE06 single point, 2 runs (8 atoms): 19 s (16 k-points) and 32 s (36 k-points) on 16 vCPUs.", "HSE06+SOC single point (8 atoms, 16 k-points): 2.0 min on 16 vCPUs (AMD EPYC).", "Together these used 45 vCPU-minutes."]}}